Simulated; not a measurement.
{"formula": "C12H14CoN4O5Se2", "space_group": "P-1", "property": "band gap", "method": {"name": "HSE06, without phonons or spin–orbit coupling", "program": "dft", "known_error": "In our tests on 44 magnetic insulators of 3d metals, HSE06 missed the measured gap, mostly an edge of absorption, by 0.7 eV on average, and was usually too wide."}, "notes": ["Whether the gap is direct is judged in the zone of the magnetic cell, which is twice as large as the crystal's primitive cell and folds its bands.", "The remaining notes are on the crystal's structure and ground state.", "r²SCAN+rVV10 can choose the wrong magnetic order, or give one to a crystal that really has none."], "values": {"band_gap_eV": 2.29, "gap_type": "indirect, but nearly direct", "least_direct_gap_eV": 2.3}, "structure": {"cell": {"a": 7.154, "b": 9.688, "c": 11.965, "alpha": 83.69, "beta": 79.9, "gamma": 84.03}, "sites": [["Co", "2i", 0.2352, 0.2099, 0.4673], ["C", "2i", 0.0727, 0.7298, 0.3177], ["C", "2i", 0.0961, 0.0694, 0.2094], ["C", "2i", 0.0843, 0.313, 0.2028], ["C", "2i", 0.1586, 0.0745, 0.0937], ["C", "2i", 0.1503, 0.3221, 0.0876], ["C", "2i", 0.1908, 0.2022, 0.0293], ["C", "2i", 0.2651, 0.21, 0.9069], ["C", "2i", 0.2614, 0.3362, 0.8381], ["C", "2i", 0.3433, 0.0909, 0.8532], ["C", "2i", 0.3293, 0.3413, 0.723], ["C", "2i", 0.4069, 0.0994, 0.7376], ["C", "2i", 0.479, 0.748, 0.7632], ["O", "2i", 0.0162, 0.1795, 0.3753], ["O", "2i", 0.1908, 0.4248, 0.4282], ["O", "2i", 0.2656, 0.6091, 0.5577], ["O", "2i", 0.2664, 0.9895, 0.5112], ["O", "2i", 0.4517, 0.228, 0.5619], ["N", "2i", 0.0314, 0.2254, 0.605], ["N", "2i", 0.0623, 0.1877, 0.262], ["N", "2i", 0.3972, 0.2231, 0.6748], ["N", "2i", 0.4343, 0.2151, 0.3261], ["H", "2i", 0.0531, 0.4022, 0.252], ["H", "2i", 0.0734, -0.0254, 0.2647], ["H", "2i", 0.1595, 0.9394, 0.5528], ["H", "2i", 0.1611, 0.6804, 0.5764], ["H", "2i", 0.1835, -0.0239, 0.0561], ["H", "2i", 0.1744, 0.4249, 0.0454], ["H", "2i", 0.2039, 0.4928, 0.4824], ["H", "2i", 0.2565, 0.4636, 0.3553], ["H", "2i", 0.207, 0.4343, 0.8719], ["H", "2i", 0.3558, -0.0115, 0.8993], ["H", "2i", 0.3714, 0.6594, 0.5154], ["H", "2i", 0.3658, 0.9192, 0.4823], ["H", "2i", 0.3279, 0.4362, 0.666], ["H", "2i", 0.4634, 0.0104, 0.6914], ["Se", "2i", 0.232, 0.6684, 0.1989], ["Se", "2i", 0.3519, 0.7001, 0.9006]], "relaxed_in": "r²SCAN+rVV10", "starting_structure": "a measured one from the Crystallography Open Database"}, "ground_state": {"method": "r²SCAN+rVV10", "program": "dft", "energy_above_hull_meV_per_atom": 312, "band_gap_eV": 1.34, "magnetic_order": "antiferromagnetic"}, "run_times": {"this_property": ["HSE06 single point with band energies (152 atoms, 3 k-points, bands at 3 k-points, spin-polarised): 3.8 min on 32 vCPUs (AMD EPYC)."]}}